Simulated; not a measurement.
{"formula": "WNi6Sb", "space_group": "Pmm2", "property": "plasma frequency and Fermi velocity", "method": {"name": "r²SCAN", "program": "The DFT code and BoltzTraP2 26.3.1", "known_error": "In our tests on 28 metals, its plasma frequencies missed the measured ones by 13% in the median and were mostly too high, most of all in the magnets Fe and FeSn, at 1.7 and 2.6 times the measured."}, "notes": ["BoltzTraP2 interpolated the bands from 330 irreducible k-points. The sums over the Fermi surface are at 300 K, without spin–orbit coupling. The plasma frequency is Drude's, unscreened. All electrons are taken to have one mean free path λ, which isn't calculated. Correlations that make electrons heavier are left out."], "values": {"plasma_frequency_eV": 3.23, "rms_fermi_velocity_1e5_m_per_s": 2.67, "resistivity_times_mean_free_path_1e-16_ohm_m2": 13.6, "lowest_plasma_frequency_eV": 2.75, "highest_plasma_frequency_eV": 3.57, "resistivity_times_mean_free_path_along_best_axis_1e-16_ohm_m2": 11.4, "resistivity_times_mean_free_path_along_worst_axis_1e-16_ohm_m2": 17.5}, "structure": {"cell": {"a": 4.228, "b": 5.112, "c": 4.449}, "sites": [["W", "1a", 0, 0, 0], ["Ni", "1b", 0, 0.5, 0.0105], ["Ni", "1c", 0.5, 0, 0.6732], ["Ni", "2g", 0, 0.2462, 0.4924], ["Ni", "2h", 0.5, 0.242, 0.1694], ["Sb", "1d", 0.5, 0.5, 0.6718]], "relaxed_in": "r²SCAN", "starting_structure": "a calculated one from the Open Quantum Materials Database"}, "ground_state": {"method": "r²SCAN", "program": "dft", "energy_above_hull_meV_per_atom": 63, "magnetic_order": "none"}, "notes_on_the_results": {"notes": ["The plasma frequency is 3.57 eV along b, 3.31 along a and 2.75 along c, with a root mean square of 3.23. On their own k-mesh, these sums have 0.67 states per eV and atom at the Fermi level.", "The resistivity times λ is 11.4 × 10⁻¹⁶ Ω m² along b, 13.1 along a and 17.5 along c, with a harmonic mean of 13.6."]}, "run_times": {"this_property": ["r²SCAN single point with band energies (8 atoms, 490 k-points, bands at 144 k-points): 33 s on 4 vCPUs (AMD EPYC).", "r²SCAN single point with band energies, 2 runs (8 atoms, 490 k-points): 16 s (bands at 330 k-points) and 17 s (bands at 320 k-points) on 16 vCPUs (AMD EPYC).", "BoltzTraP2, band interpolation and Boltzmann transport, 2 runs (8 atoms, 5 bands): 3 s (144 irreducible k-points) and 4 s (330 irreducible k-points) on 4 vCPUs (Intel Xeon).", "Together these used 11 vCPU-minutes."]}}